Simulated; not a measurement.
{"formula": "SrFeF5", "space_group": "P2_1/c", "property": "surface energy and band edges", "of": {"face": "(0 1 0)", "termination": "half a plane of F, with F at 0.44 Å beneath it as cut"}, "method": {"name": "r²SCAN+U (U = 2.5 eV on Fe) on a slab, with HSE06 for the band edges that are marked so", "program": "dft", "known_error": "Magnets with a gap are untested, and on ten faces of other crystals ionisation energies were on average 0.8 eV too low in r²SCAN and 0.4 eV off in HSE06, and up to 1.7 and 1.1 too low. No slab in those tests had a U."}, "notes": ["The slab was started in the crystal's magnetic order, and no other was tried at the face.", "The band edges are the crystal's own, and leave out the face's states in the gap.", "The moments are sizes, for each element's outermost atoms, however deep those lie. Each is within a sphere whose radius is about 0.4 of its atom's shortest bond, so a change in that bond at the face changes the value by that alone.", "The cut leaves half of one plane on each side, and a face that ends in a whole plane can have very different values.", "The cut breaks 11.6 Sr–F (2.48 to 2.87 Å) and 1.9 Fe–F (2.01 Å) bonds per nm², for the two new faces together.", "With a U, the d or f electrons at a face may have several states, and no other was sought.", "The slab is bare and stoichiometric. A learned potential (PET-OMat) chose its cut and starting positions, from which r²SCAN+U relaxed it, with its middle held. A reconstruction may have been missed.", "The remaining notes are on the crystal's structure and ground state.", "In our tests on five chlorides and bromides, the gap in r²SCAN with a U was up to 1.5 eV too narrow. We have tested no fluoride, whose gap may be several eV too narrow.", "r²SCAN+U can choose the wrong magnetic order, or give one to a crystal that really has none."], "values": {"surface_energy_J_per_m2": 0.43, "ionisation_energy_eV": 8.66, "electron_affinity_eV": 4.71, "ionisation_energy_hse06_eV": 9.63, "electron_affinity_hse06_eV": 4.33, "gap_at_face_eV": 2.97, "filled_surface_states_above_valence_top_eV": 0.61, "empty_surface_states_below_conduction_bottom_eV": 0.37, "tensile_surface_stress_averaged_over_directions_N_per_m": 0.8, "outer_atoms_move_out_from_slab_middle_A": {"F": 0.01}, "moment_within_spheres_of_topmost_atoms_μB": {"Fe": 3.93}, "their_moment_within_spheres_in_the_crystal_μB": {"Fe": 4.04}}, "structure": {"cell": {"a": 7.048, "b": 7.271, "c": 14.697, "beta": 95.29}, "sites": [["Sr", "4e", 0.0003, 0.1526, 0.1381], ["Sr", "4e", 0.3095, 0.1555, 0.4134], ["Fe", "4e", 0.1893, 0.6829, 0.1247], ["Fe", "4e", 0.4933, 0.6186, 0.3384], ["F", "4e", 0.0036, 0.0117, 0.6081], ["F", "4e", 0.0288, 0.6912, 0.7062], ["F", "4e", 0.0412, 0.6755, 0.5338], ["F", "4e", 0.304, 0.0029, 0.9048], ["F", "4e", 0.3133, 0.1614, 0.2432], ["F", "4e", 0.3167, 0.197, 0.0685], ["F", "4e", 0.3167, 0.5526, 0.2291], ["F", "4e", 0.3428, 0.6687, 0.8499], ["F", "4e", 0.3493, 0.5782, 0.0405], ["F", "4e", 0.3927, 0.6348, 0.6464]], "relaxed_in": "r²SCAN+U (U = 2.5 eV on Fe)", "starting_structure": "a measured one from the Crystallography Open Database", "slab": {"atoms": 168, "thickness_A": 21.8, "surface_cell": {"a": 7.05, "b": 14.7, "gamma": 84.7}}}, "ground_state": {"method": "r²SCAN+U", "program": "dft", "energy_above_hull_meV_per_atom": 0, "magnetic_order": "antiferromagnetic"}, "run_times": {"this_property": ["The learned potential PET-OMat, first guess at the structure, which DFT may not use (56 atoms): 14 s on 4 vCPUs (AMD EPYC).", "The learned potential PET-OMat, screening and relaxations of candidate slabs, 6 runs: from 13 s (at most 96 atoms) to 33 min (at most 200 atoms, 14 faces) on 16 vCPUs (AMD EPYC), summing to 45 min.", "r²SCAN+U relaxation in a fixed cell, 7 runs (spin-polarised, cell with vacuum): from 82 s (56 atoms, 9 k-points, 6 steps) to 8.2 min (168 atoms, 6 k-points, 5 steps) on 16 vCPUs (AMD EPYC), summing to 25 min.", "r²SCAN+U single point, 13 runs (spin-polarised): from 21 s (56 atoms, 4 k-points, cell with vacuum) to 4.5 min (168 atoms, 6 k-points, cell with vacuum) on 16 vCPUs (AMD EPYC), summing to 19 min.", "r²SCAN+U single point with band energies, 5 runs (spin-polarised): from 19 s (56 atoms, 8 k-points, bands at 1 k-point) to 13 min (168 atoms, 6 k-points, bands at 17 k-points, cell with vacuum) on 16 vCPUs (AMD EPYC), summing to 24 min.", "HSE06 single point with band energies (56 atoms, 8 k-points, bands at 1 k-point, spin-polarised): 80 s on 32 vCPUs (AMD EPYC).", "HSE06 single point, 3 runs (spin-polarised, cell with vacuum): from 1.8 min (56 atoms, 4 k-points) to 4.4 min (112 atoms, 2 k-points) on 16 vCPUs (AMD EPYC), summing to 8.1 min.", "Together these used 33 vCPU-hours.", "These runs were for 4 cuts of its faces together."]}}